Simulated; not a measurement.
{"series": "recombinative desorption, as the site changes (reaction: Cl* + H* → HCl(g); crystal: Si₀.₅Ge₀.₅; face: (001)-2×1; cover of the other sites: none; strain: that of growth on Si)", "what_changes": "the site", "about": "These values are gathered from the members' own records, and the series may have further members that aren't given here. A pair of members is compared in the methods that have both. The methods disagree on it if two put it in opposite orders, each by more than any stated margin, and it's otherwise too close to tell if one is within that margin. Signs are counted likewise. A percentage is null where the mean size is within the margin. Agreement between methods doesn't show that they're right.", "quantities": [{"quantity": "the reaction energy, in eV", "methods_and_checks": ["Plane-wave PAW DFT on slabs in the DFT code, with no zero-point terms. A learned potential proposed the structures, r²SCAN+rVV10 converged them, and any other method is a single point on those. This sort of step missed our check against measurements. Against 6 measured barriers to the desorption of H₂ from Si, Ge and diamond, and of HCl and HBr from Ge, with zero-point terms added and the lowest of our mechanisms for each, r²SCAN+rVV10 was off by 0.33 eV on average (15% of their mean size), and too high in 4. On the same structures the error was 0.34 eV (15%) in HSE06-D3(BJ), 0.43 eV (19%) in rev-vdW-DF2, 0.49 eV (21%) in RPBE. Of 8 differences over 0.3 eV between those cases, r²SCAN+rVV10 had the right sign in 8, and was off by 0.63 eV (39%) on average. Most of the references rest on desorption peaks with an assumed prefactor, and are uncertain by about 15%. The largest misses, on diamond, are each for one mechanism. RPBE has no dispersion term, so can put a state that dispersion binds, as it does a large adsorbed molecule, far too high. The methods' agreement is therefore also counted without it."], "members": [{"member": "at neighbouring atoms of two dimers in one row (Si–Cl and Si–H)", "note": "Its own record lists a doubt.", "r²SCAN+rVV10": 2.65, "HSE06-D3(BJ)": 2.56, "rev-vdW-DF2": 2.38, "RPBE": 2.02}, {"member": "at the two atoms of one dimer (Si–Cl and Si–H)", "r²SCAN+rVV10": 2.83, "HSE06-D3(BJ)": 2.75, "rev-vdW-DF2": 2.52, "RPBE": 2.2}], "agreement": {"margin": 0.03, "all methods but RPBE": {"on_each_member's_sign": {"agree": 2, "disagree": 0}, "on_each_pair's_order": {"agree": 1, "disagree": 0}}, "all methods": {"on_each_member's_sign": {"agree": 2, "disagree": 0}, "on_each_pair's_order": {"agree": 1, "disagree": 0}}, "HSE06-D3(BJ) against r²SCAN+rVV10": {"on_each_member's_sign": {"agree": 2, "disagree": 0}, "on_each_pair's_order": {"agree": 1, "disagree": 0}, "mean_difference": -0.085, "mean_absolute_difference_as_percent_of_the_mean_size": 3.1, "mean_absolute_difference_in_changes_between_members_as_percent_of_their_mean_size": 5.6}, "rev-vdW-DF2 against r²SCAN+rVV10": {"on_each_member's_sign": {"agree": 2, "disagree": 0}, "on_each_pair's_order": {"agree": 1, "disagree": 0}, "mean_difference": -0.29, "mean_absolute_difference_as_percent_of_the_mean_size": 10.6, "mean_absolute_difference_in_changes_between_members_as_percent_of_their_mean_size": 22.2}, "RPBE against r²SCAN+rVV10": {"on_each_member's_sign": {"agree": 2, "disagree": 0}, "on_each_pair's_order": {"agree": 1, "disagree": 0}, "mean_difference": -0.63, "mean_absolute_difference_as_percent_of_the_mean_size": 23.0, "mean_absolute_difference_in_changes_between_members_as_percent_of_their_mean_size": 0.0}}}]}